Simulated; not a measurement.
{"formula": "Zn(NH3)2Cl", "space_group": "C2/c", "property": "optical response and colour of a metal", "method": {"name": "r²SCAN+rVV10", "program": "dft", "known_error": "In our tests on 21 metals, its reflectance near 633 nm missed the measured one by 4 percentage points in the median, but by 19 to 28 in copper, TiN and AuAl₂, and in an earlier test by 38 in VN."}, "notes": ["The spectrum is that of independent particles, without local fields or spin–orbit coupling. The free electrons' damping isn't calculated, but taken as 0.1 eV. The transitions between bands are smeared by 0.1 eV, and their lifetimes, which would smooth peaks and dips, are left out.", "A reflectance is a flat surface's at normal incidence, and the colour is that of its mirror reflection in daylight. They and ε are means over polarisations. The film is free-standing and has that mean ε, and the sunlight is AM1.5G. The sphere is far smaller than the wavelength, and a value for a range is a mean over photon energy. The dip is the lowest clear local minimum from 390 to 750 nm, and its place is only rough.", "The lowest plasmon is taken as the first energy at which ε₁ rises through zero with an ε₂ under 2, or under 5 if that zero is sharp. The strongest peak of energy loss can lie far higher."], "caution": "Some of these results are doubtful; see the notes after them.", "structure": {"cell": {"a": 8.863, "b": 15.675, "c": 3.631, "beta": 111.94}, "sites": [["Zn", "4e", 0, 0.0595, 0.25], ["N", "8f", 0.1828, 0.1456, 0.4626], ["H", "8f", 0.1323, 0.1997, 0.5295], ["H", "8f", 0.2182, 0.3687, 0.2883], ["H", "8f", 0.2658, 0.3353, 0.7329], ["Cl", "4e", 0, 0.6993, 0.25]], "relaxed_in": "r²SCAN+rVV10", "starting_structure": "a calculated one from the Alexandria database"}, "values": {"unscreened_plasma_energy_of_free_electrons_eV": 1.52, "least_unscreened_plasma_energy_over_polarisations_eV": 0.05, "polarisation_of_plasmon_and_onset": "in the direction in which the crystal conducts best", "lowest_plasmon_eV": 1.72, "interband_onset_eV": 4.98, "width_of_clear_window_above_plasmon_eV": 3.26, "reflectance_percent": {"450 nm": 5, "550 nm": 5, "633 nm": 5, "650 nm": 6}, "permittivity_at_633_nm": {"ε1": 2.3, "ε2": 0.17}, "dip_in_reflectance": {"wavelength_nm": 580, "reflectance_percent": 5}, "interband_ε2": {"0.5 eV": 0.01, "0.75 eV": 0.0, "1 eV": 0.0, "1.25 eV": 0.0, "1.5 eV": 0.01, "2 eV": 0.15, "3 eV": 0.12, "5 eV": 1.1}, "colour_CIELAB": {"L*": 27, "a*": 2, "b*": -1, "C*": 2}, "sunlight_absorbed_by_an_opaque_piece_percent": 81, "daylight_through_a_10_nm_film_percent": 97, "width_of_hyperbolic_range_eV": 1.36, "absorption_of_a_small_sphere_in_water_um2_per_um3": {"400 to 700 nm": 1.4, "700 to 1350 nm": 13}, "mean_interband_ε2_from_800_to_2500_nm": 0.0}, "ground_state": {"method": "r²SCAN+rVV10", "program": "dft", "energy_above_hull_meV_per_atom": 70, "magnetic_order": "none"}, "notes_on_the_results": {"notes": ["The free electrons' plasma energy is 1.52 eV (2.6 along c, 0.1 along b and 0.1 perpendicular to the bc plane). The plasmon is given for light polarised in the direction in which the crystal conducts best. With the transitions between bands, the lowest plasmon lies at 1.72 eV, where that polarisation's ε₁ rises through zero and ε₂, with the free electrons' part, is 0.17.", "Up to 8 eV, the mean ε₂ of the transitions between bands has local peaks of 0.21 at 2.3 eV and 2.9 at 6.4 eV. For light polarised in the direction in which the crystal conducts best, the ε₂ of the transitions between bands first reaches 1 at 4.98 eV. It stays under 1 from the plasmon up to 4.98 eV, which is a clear window of 3.26 eV.", "At 633 nm, depending on the polarisation, the reflectance runs from 1 to 8%, a contrast of 6 points by the unrounded values.", "Between 0.5 and 5 eV, a small sphere of it in water absorbs with its most prominent peak at 1.14 eV, where its cross-section for each volume is 87 μm² per μm³ and ε is −3.5 + 0.47i for the polarisation that absorbs most. The sphere's plasmon needs ε₁ near −3.5 and a small ε₂.", "From 0.3 eV, the lowest energy that is looked at, to 1.66 eV the crystal is hyperbolic: ε₁ is negative for one polarisation and positive for another, and in both larger in size than ε₂. The loss matters least at 1.01 eV, where ε is −5.2 + 0.67i along c and 3.0 + 0.00i perpendicular to the bc plane. Its upper end is set by the negative ε₁, and just beyond it ε is −0.17 + 0.17i along c.", "Local fields would change ε most for light polarised perpendicular to its chains. Its free electrons move almost only along one direction. Such a metal often opens a gap by a Peierls distortion, which needs a larger cell or less symmetry than the relaxation allows.", "The remaining notes are on the crystal's structure and ground state.", "The ground state's bands, in r²SCAN+rVV10, touch or overlap only slightly, and that functional can close a real gap."]}, "run_times": {"this_property": ["r²SCAN+rVV10 single point with independent-particle optics (20 atoms, 300 k-points, 111 bands, k·p interpolation between the k-points): 44 s on 16 vCPUs (Intel Xeon)."]}}